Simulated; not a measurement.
{"formula": "Y2Ni3Ge", "space_group": "P6_3/mmc", "property": "Bader charges", "method": {"name": "r²SCAN, with Bader's analysis of the density", "program": "our DFT code", "known_error": "In our tests on over 100 crystals, our DFT code's and VASP's mean charges of an element differed by 0.01 e in the median, and by about 0.3 e at most, in perchlorates, where our DFT code's match a calculation with all the electrons."}, "notes": ["A Bader charge is not an oxidation state: in a salt it's usually smaller, and in an alloy it also counts how the atoms share the space.", "Our own script averages the atoms' charges, and gives any maximum of the density on a bond between two like atoms of a non-metal or metalloid to those atoms.", "Electrons between the atoms, as in an electride, count as an atom's unless the density has a maximum there."], "structure": {"cell": {"a": 5.209, "c": 8.1}, "sites": [["Y", "4f", "1/3", "2/3", 0.0594], ["Ni", "6h", 0.8326, 0.6652, 0.25], ["Ge", "2a", 0, 0, 0]], "relaxed_in": "r²SCAN", "starting_structure": "a calculated one from the Alexandria database"}, "values": {"mean_charges_e": {"Y": 1.52, "Ni": -0.74, "Ge": -0.83}, "mean_basin_volumes_Å3": {"Y": 14.6, "Ni": 15.8, "Ge": 18.6}}, "ground_state": {"method": "r²SCAN", "program": "our DFT code", "energy_above_hull_meV_per_atom": 61, "magnetic_order": "none"}, "run_times": {"this_property": ["Our DFT code, r²SCAN single point with Bader charges (12 atoms, 600 k-points): 22 s on 4 vCPUs (AMD EPYC)."]}}